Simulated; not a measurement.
{"formula": "V5Mo4Al", "space_group": "P4/mmm", "property": "magnetic ground state among collinear orders", "method": {"name": "r²SCAN", "program": "dft", "known_error": "On metals of V to Ni other than oxides and halides in our tests, it told rightly whether a magnet has a net moment or is an antiferromagnet in 82 of 96, made strong magnets' net moments 14% too large on average, and gave moments to 13 of 22 that have no magnetic order. Its competing phases and elements may have used any of our builds. Put on one zero, their energies agreed within 0.13 meV per atom in nine of ten, but about one magnetic run in fifty ended in another state."}, "notes": ["The moments are spins alone, and a site's is that within a sphere whose radius is about 0.4 of its atom's shortest bond.", "A label such as V2 counts that element's sites, in the structure's order.", "Plain r²SCAN's moments in the antiferromagnetic metals that we tested were about right where the measured ones are large, but 1 to 2 μB too high where those are about 2 μB or less. Plain r²SCAN also gives moments, small or large, to many metals that have no magnetic order."], "caution": "Some of these results are doubtful; see the notes after them.", "values": {"magnetic_order": "antiferromagnetic", "kind_of_order_is_decided_in_this_method": true, "net_moment_μB_per_formula_unit": 0.0, "site_moments_μB": {"V2": [0.06, -0.06], "V3": [0.83, -0.83], "Mo1": [0.04, -0.04], "Mo2": [0.16, -0.16]}, "list_of_orders": [{"order": "the ground state's order (spins opposed in all of the V3–V3 pairs at 3.06 Å and none at 3.10 Å)", "energy_meV_per_magnetic_atom": -9.8}, {"order": "no moments", "energy_meV_per_magnetic_atom": 0}]}, "structure": {"cell": {"a": 3.094, "c": 15.016}, "sites": [["V", "1a", 0, 0, 0], ["V", "2g", 0, 0, 0.2008], ["V", "2g", 0, 0, 0.3965], ["Mo", "2h", 0.5, 0.5, 0.1014], ["Mo", "2h", 0.5, 0.5, 0.3047], ["Al", "1d", 0.5, 0.5, 0.5]], "relaxed_in": "r²SCAN", "starting_structure": "a calculated one from the Alexandria database"}, "ground_state": {"method": "r²SCAN", "program": "dft", "energy_above_hull_meV_per_atom": 33}, "notes_on_the_results": {"notes": ["By their coarse meshes of k-points, the list's energies can be several meV off.", "Spins are opposed in 1/5 of the V3–V3 pairs at 3.10 Å and in half at 4.38 Å. The spins form alternating (001) layers, 3.1 to 11.9 Å apart. DFT often gives a metal weak moments that the real one lacks, so this one's may not be real.", "This is the lowest state found from 12 collinear starts. The list's distances and energies, per magnetic atom, are from rougher runs with fewer k-points, on the structure relaxed from parallel spins. With the two compared states relaxed and with the full k-points, this state lies 12.6 meV per magnetic atom below the state without moments. The atoms that count as magnetic here are 2/5 of the V."]}}